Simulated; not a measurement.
{"formula": "LuRu3O9", "space_group": "P2_1/m", "property": "surface energy and band edges", "of": {"face": "(0 1 0)", "terminations": ["LuO2.5 (out of LuO3), with 2 O at 1.34 Å beneath it as cut", "0.5 O (out of LuO3), with 2 O at 1.34 Å beneath it as cut"]}, "method": {"name": "r²SCAN on a slab, with HSE06 for the band edges that are marked so", "program": "dft", "known_error": "Magnets with a gap are untested, and on ten faces of other crystals ionisation energies were on average 0.8 eV too low in r²SCAN and 0.4 eV off in HSE06, and up to 1.7 and 1.1 too low."}, "notes": ["The slab was started in the crystal's magnetic order, and no other was tried at the face.", "The moments are sizes, for each element's outermost atoms, however deep those lie. Each is within a sphere whose radius is about 0.4 of its atom's shortest bond, so a change in that bond at the face changes the value by that alone.", "The cut shares one plane's atoms unevenly between the two sides, and a face that ends in a whole plane can have very different values.", "The cut breaks 7.4 Lu–O (2.28 to 2.41 Å) and 7.4 Ru–O (1.90 to 1.96 Å) bonds per nm², for the two new faces together.", "The slab's two sides differ, so its energy and stress are their means, and any pair of numbers is in the order of the terminations.", "The slab's atoms weren't shaken in DFT, so any distortion that orders the orbitals at the face may have been missed. In our tests with a U on six faces whose ions have a choice of orbitals, shaking lowered two surface energies, by 12 and 23%.", "The slab is bare and stoichiometric. A learned potential (PET-OMat) chose its cut and starting positions, from which r²SCAN relaxed it, with its middle held. A reconstruction may have been missed.", "The remaining notes are on the crystal's structure and ground state.", "r²SCAN can choose the wrong magnetic order, or give one to a crystal that really has none."], "caution": "The crystal's structure or ground state is in some doubt; see the notes after the results.", "values": {"mean_surface_energy_J_per_m2": 1.27, "ionisation_energy_eV": [5.14, 6.18], "electron_affinity_eV": [4.75, 5.78], "ionisation_energy_hse06_eV": [6.01, 6.87], "electron_affinity_hse06_eV": [4.57, 5.42], "mean_tensile_surface_stress_averaged_over_directions_N_per_m": 0.2, "outer_atoms_move_out_from_slab_middle_A": [{"Lu": -0.25, "O": {"least": -0.23, "greatest": 0.01}}, {"O": -0.05}], "moment_within_spheres_of_topmost_atoms_μB": [{"Ru": {"least": 0.49, "greatest": 1.22}}, {"Ru": {"least": 0.63, "greatest": 1.18}}], "their_moment_within_spheres_in_the_crystal_μB": [{"Ru": 1.11}, {"Ru": 1.11}]}, "structure": {"cell": {"a": 5.101, "b": 7.23, "c": 7.981, "beta": 94.18}, "sites": [["Lu", "2e", 0.0343, 0.25, 0.4319], ["Ru", "2a", 0, 0, 0], ["Ru", "4f", 0.4633, 0.0045, 0.6939], ["O", "2e", 0.11, 0.25, 0.9848], ["O", "2e", 0.3237, 0.25, 0.6601], ["O", "2e", 0.4065, 0.25, 0.305], ["O", "4f", 0.1467, 0.5676, 0.7864], ["O", "4f", 0.2552, 0.5437, 0.4694], ["O", "4f", 0.3222, 0.5603, 0.1203]], "relaxed_in": "r²SCAN", "starting_structure": "a guess, made by putting other elements into another crystal's structure, and relaxing or resizing it with learned potentials", "slab": {"atoms": 156, "thickness_A": 21.7, "surface_cell": {"a": 5.1, "b": 15.96, "gamma": 85.8}}}, "ground_state": {"method": "r²SCAN", "program": "dft", "energy_above_hull_meV_per_atom": 0, "magnetic_order": "antiferromagnetic"}, "notes_on_the_results": {"notes": ["Another cut of this face gives 1.32 J/m², as the mean of its two sides.", "The remaining notes are on the crystal's structure and ground state.", "Without a U, the gap in r²SCAN of a compound with moments on an open d shell can be several times too narrow.", "The ground state leaves out spin–orbit coupling, which is strong on Ru, and can change or remove the moments, and with them the order and any gap."]}, "run_times": {"this_property": ["The learned potential PET-OMat, first guess at the structure, which DFT may not use (52 atoms): 11 s on 4 vCPUs (AMD EPYC).", "The learned potential PET-OMat, screening and relaxations of candidate slabs, 6 runs: from 9 s (at most 96 atoms) to 14 min (at most 200 atoms, 11 faces) on 16 vCPUs, summing to 28 min.", "r²SCAN single point, 20 runs (spin-polarised): from 20 s (52 atoms, 60 k-points) to 17 min (156 atoms, 12 k-points, cell with vacuum) on 16 vCPUs, summing to 87 min.", "r²SCAN single point, 5 runs (spin-polarised, cell with vacuum): from 14 min to 35 min (both of those: 156 atoms, 44 k-points) on 32 vCPUs (Intel Xeon), summing to 2.0 h.", "r²SCAN relaxation in a fixed cell, 9 runs (spin-polarised, cell with vacuum): from 4.3 min (104 atoms, 20 k-points, 6 steps) to 13 min (156 atoms, 10 k-points, 6 steps) on 16 vCPUs, summing to 68 min.", "r²SCAN relaxation in a fixed cell, 3 runs (spin-polarised, cell with vacuum): from 9.0 min (208 atoms, 8 k-points, 5 steps) to 32 min (156 atoms, 24 k-points, 7 steps) on 32 vCPUs (Intel Xeon), summing to 54 min.", "HSE06 single point with band energies (52 atoms, 18 k-points, bands at 7 k-points, spin-polarised): 2.0 min on 32 vCPUs (AMD EPYC).", "r²SCAN single point with band energies, 5 runs (spin-polarised): from 8 s (52 atoms, 18 k-points, bands at 1 k-point) to 31 min (208 atoms, 8 k-points, bands at 14 k-points, cell with vacuum) on 16 vCPUs, summing to 58 min.", "r²SCAN single point with band energies (156 atoms, 44 k-points, bands at 22 k-points, spin-polarised, cell with vacuum): 28 min on 32 vCPUs (Intel Xeon).", "HSE06 single point, 2 runs (52 atoms, 12 k-points, spin-polarised, cell with vacuum): 9.0 to 9.9 min each on 16 vCPUs (Intel Xeon).", "HSE06 single point, 2 runs (104 atoms, 8 k-points, spin-polarised, cell with vacuum): 17 to 23 min each on 32 vCPUs (Intel Xeon).", "Together these used 198 vCPU-hours.", "These runs were for 5 cuts of its faces together."]}}